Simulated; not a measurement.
{"formula": "CdHPO3", "space_group": "R-3", "property": "electric field gradients and quadrupole couplings", "method": {"name": "r²SCAN", "program": "dft", "known_error": "In our tests on 74 crystals, 83 quadrupole couplings of various elements lay typically 10% from the measured ones, and within 25% four times in five, though small ones can be far off."}, "notes": ["The gradients are for atoms at rest. Vzz is the tensor's principal value of largest size. A coupling is the size of eQVzz/h, for the isotope's tabulated quadrupole moment Q (Stone, IAEA, INDC(NDS)-0833, 2021). A site's number counts its element's sites in the structure's order.", "Our tests had no ²H. Where water or a CH₃, NH₃ or NH₄ group turns, a measured coupling is an average, and can be far smaller.", "The remaining notes are on the crystal's structure and ground state.", "The gap in r²SCAN is typically 20 to 30% too narrow, by our tests."], "caution": "Some of these results are doubtful; see the notes after them.", "values": {"sites": {"Cd": {"Vzz_1e21_V_per_m2": -5.43, "asymmetry": 0.68}, "H": {"Vzz_1e21_V_per_m2": 1.73, "asymmetry": 0.01, "isotope": "2H", "quadrupole_coupling_size_MHz": 0.119, "highest_NQR_line_MHz": 0.09}, "P": {"Vzz_1e21_V_per_m2": -1.33, "asymmetry": 0.09}, "O1": {"Vzz_1e21_V_per_m2": 7.96, "asymmetry": 0.83, "Vzz_axis": "towards a neighbouring P", "isotope": "17O", "quadrupole_coupling_size_MHz": 4.93, "highest_NQR_line_MHz": 1.34}, "O2": {"Vzz_1e21_V_per_m2": 7.55, "asymmetry": 0.87, "Vzz_axis": "towards a neighbouring P", "isotope": "17O", "quadrupole_coupling_size_MHz": 4.68, "highest_NQR_line_MHz": 1.26}, "O3": {"Vzz_1e21_V_per_m2": 8.06, "asymmetry": 0.47, "Vzz_axis": "at right angles to c (towards a neighbouring P)", "isotope": "17O", "quadrupole_coupling_size_MHz": 4.99, "highest_NQR_line_MHz": 1.44}}}, "structure": {"cell": {"a": 13.575, "c": 8.393}, "sites": [["Cd", "18f", 0.0488, 0.271, 0.0937], ["H", "18f", 0.022, 0.9092, 0.3839], ["P", "18f", 0.0218, 0.1876, 0.7133], ["O", "18f", 0.0123, 0.732, 0.3636], ["O", "18f", 0.0322, 0.8527, 0.1221], ["O", "18f", 0.0888, 0.8488, 0.7203]], "relaxed_in": "r²SCAN", "starting_structure": "a measured one from the Crystallography Open Database"}, "ground_state": {"method": "r²SCAN", "program": "dft", "energy_above_hull_meV_per_atom": 0, "magnetic_order": "none"}, "notes_on_the_results": {"notes": ["By Löwdin's projections, O1's p orbital along the axis of Vzz holds 1.60 electrons, and the two across it 1.80 each on average; O2's p orbital along the axis of Vzz holds 1.59 electrons, and the two across it 1.79 each on average; O3's p orbital along the axis of Vzz holds 1.59 electrons, and the two across it 1.80 each on average. These counts move charge from anions to cations, so they compare only between sites with like neighbours, and to about 0.03 electron. In our tests such counts followed large changes of a gradient, but not always those of about 10%.", "Where the asymmetry is near 1, Vzz's sign and axis say little."]}, "run_times": {"this_property": ["r²SCAN single point with electric field gradients (36 atoms, 5×5×5 k-mesh): 9 s on 16 vCPUs (AMD EPYC).", "r²SCAN single point (36 atoms, 5×5×5 k-mesh): 18 s on 16 vCPUs (AMD EPYC).", "Together these used 7.2 vCPU-minutes."]}}